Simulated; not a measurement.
{"material": "P-6m2 MoC(10-10) on P6₃/mcm Ti₅Si₃(10-10)", "family": "joints between two conductors", "design": {"substrate": "Ti5Si3", "film": "MoC", "fit": 1}, "method": "One abrupt interface between two stoichiometric slabs in vacuum, at 0 K, with the film strained to the substrate. Indices are on the axes of each space group's standard setting. Each crystal was relaxed beforehand in r²SCAN+rVV10 in VASP. The learned potential PET-MAD ranked its faces and endings, and with D3 chose the arrangement, and but for magnetic metals and some other magnets set the film's thinning and inner displacements and each slab's far face, which DFT holds as they are. r²SCAN+rVV10 in our DFT code (PAW, 480 eV, dipole correction) relaxed up to 6 Å on each side of the interface, and the same atoms of each slab alone, for up to three pairs of endings. The values are those of the pair with the highest work of separation less the cost of its two cuts, which is the potential's less what the bare slabs gain in DFT.", "check_against_measurements": {"summary": "The works were compared with published values for 30 pairs. The 6 pairs of solid elements, whose values rest on estimated surface energies, were 0.27 J/m² off (root mean square), but the 24 of a metal on a carbide, nitride or boride, mostly measured as liquid drops and then raised by 28% (the median by which the solid metals' calculated surface energies exceed their liquids' measured surface tensions), were 1.3 J/m² too high on average, and their differences hardly beat predicting none (1.15 against 1.26 J/m²). The work functions of 41 faces, nearly all of elements, were 0.31 eV off, and 0.11 eV too low on average. Works between other compounds, and the distance, are unchecked. About a fifth of the library was added after this comparison: most of its magnets, ordered alloys and semimetals, every crystal of over 24 atoms, and those with Pr, Nd or a noble gas.", "properties": {"work of separation": {"bar": "missed, with an error in a change of 1.18 J/m², against a bar of 0.45 and 1.44 for predicting no change", "least_change_taken_as_resolved": "1.45 J/m²"}, "contact potential": {"bar": "missed, with an error in a change of 0.41 eV, against a bar of 0.30 and 0.82 for predicting no change", "least_change_taken_as_resolved": "0.45 eV"}}}, "warnings": ["Nothing tests how far the two crystals would react in time, or whether this interface could be grown. Other faces, endings or oxygen contents can give very different values."], "substrate": {"formula": "Ti5Si3", "space_group": "P6_3/mcm", "lattice_lengths_A": [7.44, 7.44, 5.104], "face": "(10-10)", "cells_in_the_ending": 1, "outer_planes_before_relaxing": "Ti₂, Ti₂ at 0.5 Å, Si₂ at 0.9 Å, Si₂ at 2.3 Å", "on_the_relaxed_bare_face": "each element's outermost atom lies at a depth of 0.0 Å for Ti and 0.5 Å for Si", "bare_work_function_eV": 3.68}, "film": {"formula": "MoC", "space_group": "P-6m2", "lattice_lengths_A": [2.909, 2.909, 2.82], "face": "(10-10)", "cells_in_the_ending": 1, "outer_planes_before_relaxing": "C, Mo at 0.8 Å, C at 2.5 Å", "on_the_relaxed_bare_face": "each element's outermost atom lies at a depth of 0.0 Å for C and 0.5 Å for Mo", "note": "The lattice lengths are the unstrained crystal's, and the bare levels the strained film's.", "bare_work_function_eV": 5.28}, "fit": "9 cells of MoC(10-10) on 2 of Ti₅Si₃(10-10), with [1-219] along [1-213], in 75.9 Å² and 154 atoms; the film is strained by +3.9% and −0.9% in the plane and −0.8% along its normal", "values": {"work_of_separation_J_per_m2": 5.01, "shortest_distance_across_A": 2.0, "contact_potential_eV": 1.61}, "standard_errors": {}, "definitions": {"work_of_separation_J_per_m2": "The energy to part the interface into two relaxed slabs, with the film still strained.", "shortest_distance_across_A": "The shortest distance between an atom of the substrate and one of the film.", "contact_potential_eV": "The film's work function less the substrate's, on the bare faces that join."}, "search": ["the learned potential PET-MAD, with D3's dispersion, relaxed 30 placings of 3 pairs of endings, and has a work of separation of 5.32 J/m² for this one", "Ti₅Si₃ ends, before relaxing and in one cell of its face, in Ti₂, Ti₂ at 0.5 Å, Si₂ at 0.9 Å, Si₂ at 2.3 Å", "MoC ends, before relaxing and in one cell of its face, in C, Mo at 0.8 Å, C at 2.5 Å"], "other_endings": ["in the same DFT with Ti₅Si₃ ending in Si₂, Ti₂ at 0.4 Å, Ti₂ at 0.9 Å, Ti₂Si₂ at 2.5 Å, which ranks 0.22 J/m² behind: contact potential +0.63 eV and work of separation 4.77 J/m², with a bare work function of 4.65 eV for Ti₅Si₃ and C–Si nearest across (its joined cell's furthest atom, of Ti, moved 0.44 Å)", "in the same DFT with Ti₅Si₃ ending in Ti₂Si₂, Ti₂ at 1.6 Å, Ti₂ at 2.1 Å, Si₂ at 2.5 Å, which ranks 0.98 J/m² behind: contact potential +1.30 eV and work of separation 4.03 J/m², with a bare work function of 3.98 eV for Ti₅Si₃ and C–Si nearest across (its joined cell's furthest atom, of Ti, moved 0.38 Å)"], "bonding": "shortest distance across 2.00 Å (C–Ti, the film's atom first); contacts within 1.17 times their covalent radii and 0.7 Å of both atoms' shortest: C–Ti 25.0 per nm² at 2.00–2.68 Å, C–Si 2.6 per nm² at 2.05 Å, Mo–Ti 10.5 per nm² at 2.45–2.82 Å", "structure": {"cell_A": [[5.104, 7.44, 0.0], [-5.104, 7.44, 0.0], [0.0, 0.0, 38.4]], "symbols": "Ti Ti Si Si Ti Ti Ti Ti Si Si Si Si Ti Ti Ti Ti Ti Ti Si Si Ti Ti Ti Ti Si Si Si Si Ti Ti Ti Ti Ti Ti Si Si Ti Ti Ti Ti Si Si Si Si Ti Ti Ti Ti Ti Ti Si Si Ti Ti Ti Ti Si Si Si Si Ti Ti Ti Ti Mo C Mo C Mo C Mo C Mo C Mo C Mo C Mo C Mo C Mo C Mo C Mo C Mo C Mo C Mo C Mo C Mo C Mo C Mo C Mo C Mo C Mo C Mo C Mo C Mo C Mo C Mo C Mo C Mo C Mo C Mo C Mo C Mo C Mo C Mo C Mo C Mo C Mo C Mo C Mo C Mo C Mo C Mo C Mo C Mo C", "substrate_atoms": 64, "positions_from_the_learned_potential_A": [[-1.28, 9.36, 7.65], [1.28, 5.53, 7.65], [-1.27, 11.97, 7.54], [1.26, 2.92, 7.54], [3.83, 6.5, 9.13], [-3.83, 8.38, 9.13], [-0.0, 3.72, 9.69], [2.55, 3.72, 9.69], [1.28, 5.99, 10.08], [-1.28, 8.89, 10.08], [-1.28, 12.62, 11.45], [1.28, 2.25, 11.45], [-0.0, 7.44, 11.84], [2.55, 7.44, 11.84], [1.28, 4.65, 12.36], [-1.28, 10.23, 12.36], [-1.27, 13.03, 13.97], [1.27, 1.85, 13.97], [-1.29, 8.24, 13.96], [1.29, 6.64, 13.96], [-1.27, 10.28, 15.47], [1.27, 4.6, 15.47], [-0.0, 0.0, 16.13], [-2.59, 7.4, 16.11], [1.29, 2.28, 16.46], [-1.28, 12.6, 16.46], [-1.32, 8.95, 17.67], [1.32, 5.93, 17.67], [0.07, 3.84, 18.34], [-2.55, 11.16, 18.29], [-3.73, 8.39, 18.7], [3.73, 6.49, 18.7], [-1.28, 1.92, 7.65], [1.28, 12.97, 7.65], [-1.27, 4.53, 7.54], [1.26, 10.36, 7.54], [-1.27, 6.5, 9.13], [1.27, 8.38, 9.13], [-0.0, 11.16, 9.69], [-2.55, 3.72, 9.69], [-3.83, 5.99, 10.08], [3.83, 8.89, 10.08], [-1.28, 5.18, 11.45], [1.28, 9.69, 11.45], [5.1, 7.44, 11.84], [-2.55, 7.44, 11.84], [1.28, 12.09, 12.36], [-1.28, 2.79, 12.36], [-1.29, 5.57, 13.96], [1.29, 9.32, 13.96], [3.84, 8.25, 13.97], [-3.84, 6.63, 13.97], [-1.26, 2.77, 15.59], [1.26, 12.11, 15.58], [0.0, 7.44, 16.07], [2.59, 7.48, 16.12], [1.28, 9.75, 16.45], [-1.28, 5.13, 16.45], [3.85, 8.94, 18.01], [-3.85, 5.94, 18.0], [-0.07, 11.03, 18.34], [-2.55, 3.72, 18.44], [1.21, 8.33, 18.56], [-1.21, 6.55, 18.56], [0.0, 7.44, 30.86], [-1.98, 7.85, 30.19], [-0.85, 8.68, 28.47], [-2.84, 9.09, 27.63], [-0.0, 7.44, 25.96], [-1.98, 7.85, 25.14], [-0.85, 8.68, 23.45], [-2.81, 9.12, 22.66], [-1.69, 9.91, 20.85], [-2.03, 7.83, 20.14], [1.71, 4.96, 30.86], [-0.28, 5.37, 30.19], [0.85, 6.2, 28.47], [-1.14, 6.61, 27.63], [1.7, 4.96, 25.96], [-0.28, 5.37, 25.14], [0.85, 6.19, 23.45], [-1.13, 6.61, 22.63], [0.0, 7.44, 20.96], [-0.35, 5.32, 20.09], [-1.7, 9.92, 30.86], [1.42, 2.89, 30.19], [-2.55, 11.16, 28.47], [0.57, 4.13, 27.63], [-1.7, 9.92, 25.96], [1.42, 2.89, 25.14], [-2.55, 11.16, 23.42], [0.58, 4.14, 22.6], [1.69, 4.96, 20.85], [1.39, 2.87, 20.0], [-2.26, 5.78, 30.86], [0.85, 13.63, 30.19], [-3.12, 7.02, 28.47], [-0.0, 14.88, 27.63], [-2.27, 5.79, 25.96], [0.85, 13.64, 25.14], [-3.11, 7.02, 23.5], [-0.0, 14.88, 22.75], [-3.97, 8.26, 21.11], [-4.31, 6.3, 20.06], [-0.56, 3.3, 30.86], [2.55, 11.15, 30.19], [-1.42, 4.54, 28.47], [1.7, 12.4, 27.63], [-0.57, 3.31, 25.96], [2.55, 11.16, 25.14], [-1.41, 4.54, 23.47], [1.68, 12.41, 22.69], [-2.3, 5.78, 20.99], [2.55, 11.16, 20.42], [-3.97, 8.26, 30.86], [4.25, 8.67, 30.19], [0.29, 2.06, 28.47], [3.4, 9.92, 27.63], [-3.97, 8.27, 25.96], [4.25, 8.68, 25.14], [0.29, 2.07, 23.49], [-1.68, 2.46, 22.69], [-0.57, 3.29, 20.97], [4.31, 8.57, 20.06], [2.27, 9.09, 30.86], [0.28, 9.5, 30.19], [1.42, 10.33, 28.47], [-0.57, 10.74, 27.63], [2.27, 9.09, 25.96], [0.28, 9.5, 25.14], [1.42, 10.33, 23.47], [-0.58, 10.73, 22.6], [0.57, 11.59, 20.97], [0.35, 9.56, 20.08], [3.97, 6.61, 30.86], [1.99, 7.02, 30.19], [3.12, 7.85, 28.47], [1.13, 8.26, 27.63], [3.97, 6.61, 25.96], [1.98, 7.02, 25.14], [3.11, 7.85, 23.49], [1.13, 8.27, 22.63], [2.3, 9.1, 20.99], [2.02, 7.05, 20.14], [0.57, 11.57, 30.86], [-1.42, 11.98, 30.19], [-0.28, 12.81, 28.47], [2.83, 5.78, 27.63], [0.57, 11.57, 25.96], [-1.42, 11.98, 25.14], [-0.29, 12.8, 23.49], [2.81, 5.75, 22.65], [3.97, 6.61, 21.11], [-1.39, 12.0, 20.0]], "relaxed_positions_A": [[-1.28, 9.36, 7.65], [1.28, 5.53, 7.65], [-1.27, 11.97, 7.54], [1.26, 2.92, 7.54], [3.83, 6.5, 9.13], [-3.83, 8.38, 9.13], [-0.0, 3.72, 9.69], [2.55, 3.72, 9.69], [1.28, 5.99, 10.08], [-1.28, 8.89, 10.08], [-1.28, 12.62, 11.45], [1.28, 2.25, 11.45], [-0.0, 7.44, 11.84], [2.55, 7.44, 11.84], [1.28, 4.65, 12.36], [-1.28, 10.23, 12.36], [-1.27, 13.03, 13.98], [1.27, 1.85, 13.98], [-1.28, 8.22, 13.97], [1.28, 6.66, 13.97], [-1.27, 10.28, 15.46], [1.27, 4.6, 15.46], [0.0, -0.0, 16.18], [-2.58, 7.39, 16.14], [1.32, 2.29, 16.47], [-1.32, 12.59, 16.47], [-1.33, 8.97, 17.72], [1.33, 5.91, 17.72], [0.09, 3.85, 18.4], [-2.55, 11.16, 18.32], [-3.69, 8.48, 18.71], [3.69, 6.4, 18.71], [-1.28, 1.92, 7.65], [1.28, 12.97, 7.65], [-1.27, 4.53, 7.54], [1.26, 10.36, 7.54], [-1.27, 6.5, 9.13], [1.27, 8.38, 9.13], [-0.0, 11.16, 9.69], [-2.55, 3.72, 9.69], [-3.83, 5.99, 10.08], [3.83, 8.89, 10.08], [-1.28, 5.18, 11.45], [1.28, 9.69, 11.45], [5.1, 7.44, 11.84], [-2.55, 7.44, 11.84], [1.28, 12.09, 12.36], [-1.28, 2.79, 12.36], [-1.29, 5.55, 13.98], [1.29, 9.33, 13.98], [3.83, 8.26, 13.99], [-3.83, 6.62, 13.99], [-1.25, 2.74, 15.65], [1.25, 12.14, 15.65], [0.0, 7.44, 16.12], [2.58, 7.49, 16.14], [1.24, 9.77, 16.48], [-1.24, 5.11, 16.48], [3.83, 8.93, 18.18], [-3.84, 5.95, 18.18], [-0.09, 11.03, 18.4], [-2.55, 3.72, 18.49], [1.22, 8.33, 18.59], [-1.22, 6.55, 18.59], [0.0, 7.44, 30.88], [-1.98, 7.85, 30.22], [-0.85, 8.68, 28.49], [-2.84, 9.09, 27.66], [-0.0, 7.44, 25.99], [-1.98, 7.85, 25.16], [-0.85, 8.68, 23.47], [-2.81, 9.12, 22.69], [-1.7, 9.92, 20.9], [-2.02, 7.83, 20.16], [1.71, 4.96, 30.88], [-0.28, 5.37, 30.22], [0.85, 6.2, 28.49], [-1.14, 6.61, 27.66], [1.7, 4.96, 25.99], [-0.28, 5.37, 25.16], [0.85, 6.2, 23.47], [-1.14, 6.6, 22.66], [-0.0, 7.44, 20.98], [-0.33, 5.33, 20.1], [-1.7, 9.92, 30.88], [1.42, 2.89, 30.22], [-2.55, 11.16, 28.49], [0.57, 4.13, 27.66], [-1.7, 9.92, 25.99], [1.42, 2.89, 25.16], [-2.55, 11.16, 23.46], [0.57, 4.14, 22.63], [1.7, 4.96, 20.9], [1.4, 2.9, 20.04], [-2.26, 5.78, 30.88], [0.85, 13.63, 30.22], [-3.12, 7.03, 28.49], [-0.0, 14.88, 27.66], [-2.27, 5.79, 25.99], [0.85, 13.64, 25.16], [-3.11, 7.02, 23.51], [-0.0, 14.88, 22.76], [-3.97, 8.25, 21.13], [-4.35, 6.31, 20.13], [-0.56, 3.3, 30.88], [2.55, 11.15, 30.22], [-1.42, 4.55, 28.49], [1.7, 12.4, 27.66], [-0.57, 3.31, 25.99], [2.55, 11.16, 25.16], [-1.41, 4.55, 23.49], [1.69, 12.41, 22.71], [-2.31, 5.78, 21.01], [2.55, 11.16, 20.48], [-3.97, 8.26, 30.88], [4.25, 8.67, 30.22], [0.28, 2.07, 28.49], [3.4, 9.92, 27.66], [-3.97, 8.27, 25.99], [4.25, 8.68, 25.16], [0.29, 2.07, 23.51], [-1.69, 2.47, 22.71], [-0.57, 3.29, 21.01], [4.35, 8.57, 20.13], [2.27, 9.09, 30.88], [0.28, 9.5, 30.22], [1.42, 10.33, 28.49], [-0.57, 10.74, 27.66], [2.27, 9.09, 25.99], [0.28, 9.5, 25.16], [1.41, 10.33, 23.49], [-0.57, 10.73, 22.63], [0.57, 11.58, 21.01], [0.33, 9.54, 20.1], [3.97, 6.61, 30.88], [1.99, 7.02, 30.22], [3.12, 7.85, 28.49], [1.13, 8.26, 27.66], [3.97, 6.61, 25.99], [1.98, 7.02, 25.16], [3.11, 7.86, 23.51], [1.14, 8.27, 22.66], [2.31, 9.1, 21.01], [2.02, 7.05, 20.15], [0.57, 11.57, 30.88], [-1.42, 11.98, 30.22], [-0.28, 12.81, 28.49], [2.83, 5.78, 27.66], [0.57, 11.57, 25.99], [-1.42, 11.98, 25.16], [-0.29, 12.8, 23.51], [2.81, 5.75, 22.69], [3.97, 6.63, 21.13], [-1.4, 11.98, 20.04]], "largest_force_eV_per_A": 0.04}, "run_times": ["structure search with the learned potential PET-MAD and D3 (154 atoms): 270 s on 16 vCPUs (AMD EPYC).", "r²SCAN+rVV10 relaxation of a slab in our DFT code, 7 runs (64 to 154 atoms): 36 to 396 s each on 16 vCPUs (AMD EPYC).", "r²SCAN+rVV10 single point of a slab in our DFT code, 7 runs (64 to 154 atoms): 44 to 313 s each on 16 vCPUs (AMD EPYC, Intel Xeon)."]}